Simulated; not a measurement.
{"material": "TaNi₂ on Ge(001)", "family": "metallic compounds on silicon and germanium", "design": {"semiconductor": "Ge", "face": "(001)", "contact": "TaNi2"}, "name": "TaNi₂ on Ge(001)", "semiconductor": "Ge", "semiconductor_face": "(001)", "contact": "TaNi2", "contact_structure": "relaxed from COD 1522278", "contact_space_group": "I4/mmm", "spin": "none, so any magnetic order is left out", "terminating_element": null, "segregated_element": null, "method": "Periodic cells of alternating semiconductor and contact, each with two interfaces and its own orientation of the contact, which takes the strain. The learned potential PET-MAD chose each cell's endings and arrangement. Our DFT code then relaxed all but the semiconductor's middle in r²SCAN (PAW, 480 eV). A barrier joins r²SCAN's Fermi level to the bulk's HSE06 band edges through the electrostatic potential in that middle, with spin–orbit coupling in the valence edge. It and the interface energy are means of the cell's two interfaces. The interface energy is against the bulk semiconductor and the strained contact, whose strain energy is the learned potential's, at the chemical potentials given, which are in the middle of any range that is left free, and against the pure element for any added atoms. That with no reservoir has each cell at the potentials that favour it least, of those that the two crystals allow. A relaxation has settled once its forces are under 0.12 eV/Å and the next step promises under 0.03 eV, or once they are under 0.35 eV/Å and two steps have gained under 0.03 eV.", "check_against_measurements": {"summary": "This method failed its comparison with measurements on such contacts. Against published barriers of 12 compound contacts on Si and Ge, half of them sputtered nitrides and most with one reading, it was 0.30 eV off (root mean square). The difference between two contacts was 0.36 eV off, which is worse than the 0.26 eV of predicting none, and had the right sign in only 7 of 18 pairs that differ by 0.2 eV or more. Three of the nitrides, including the worst miss, had an amorphous layer at the interface, which the calculation lacks, but it fails without them too. SiGe and interface energies are unchecked. So these values are this method's, and aren't known to be a real contact's.", "properties": {}}, "known_limit": "In the comparison with measurements, six of the seven contacts on Ge whose electron barriers were calculated under 0.35 eV measure 0.49 to 0.60 eV. So a low calculated electron barrier on Ge, or a high one for holes, is probably not a real contact's.", "notes": ["every interface is clean and at 0 K; the search lets the outer 3 to 4 Å of each crystal mix, which for a reactive metal can take up most or all of the contact, as that may be only 11 Å thick", "the search is short and can miss the lowest arrangement, and the barriers have no image lowering or band bending", "the k-mesh is shifted to leave out the zone's centre, so states at a band's very edge aren't sampled; a negative barrier means that the Fermi level lies in the band, and its size is rough", "VASP supplied the band edges' small steps from the k-mesh to the true extrema, and the spin–orbit shift"], "caution": "Some of these results are doubtful; see the notes after them.", "electron_barrier_eV": 0.56, "hole_barrier_eV": 0.09, "hse06_band_gap_eV": 0.65, "interface_energy_J_per_m2": 0.74, "interface_energy_with_no_reservoir_J_per_m2": 1.06, "values_are": "means over the cells", "cells_without_a_result": 0, "barrier_standard_error_eV": 0.07, "barrier_standard_error_is": "from the 0.14 eV by which such a contact's cells usually scatter", "chemical_potentials_against_the_elements_eV": {"Ge": 0.0, "Ta": -0.48, "Ni": -0.24}, "cells": [{"contact_face": "(101)", "contact_strains_percent": [2.1, -4.9], "area_angstrom2": 64.4, "formula": "Ge73Ni51Ta20", "electron_barrier_eV": 0.61, "hole_barrier_eV": 0.04, "interface_energy_J_per_m2": 0.39, "rough_electron_barriers_at_the_semiconductors_upper_and_lower_faces_from_the_field_in_its_middle_eV": [0.73, 0.5], "k_mesh": [4, 4, 1], "largest_force_eV_per_angstrom": 0.046, "relaxation_settled": true, "thickest_mixed_layer_angstrom": 1.2, "contact_atoms": 71, "contact_atoms_over_3.6_angstrom_from_the_semiconductors": 40, "structure_from_the_learned_potential": {"lattice_angstrom": [[-8.027, 0.0, 0.0], [-4.013, -8.027, 0.0], [-1.113, -3.619, 38.714]], "species": ["Ni", "Ni", "Ni", "Ni", "Ni", "Ta", "Ta", "Ta", "Ta", "Ta", "Ni", "Ni", "Ni", "Ni", "Ni", "Ni", "Ni", "Ni", "Ni", "Ni", "Ge", "Ge", "Ge", "Ge", "Ge", "Ge", "Ge", "Ge", "Ge", "Ge", "Ge", "Ge", "Ge", "Ge", "Ge", "Ge", "Ge", "Ge", "Ge", "Ge", "Ge", "Ge", "Ge", "Ge", "Ge", "Ge", "Ge", "Ge", "Ge", "Ge", "Ge", "Ge", "Ge", "Ge", "Ge", "Ge", "Ge", "Ge", "Ge", "Ge", "Ge", "Ge", "Ge", "Ge", "Ge", "Ge", "Ge", "Ge", "Ge", "Ge", "Ge", "Ge", "Ge", "Ge", "Ge", "Ge", "Ge", "Ge", "Ge", "Ge", "Ge", "Ge", "Ge", "Ge", "Ge", "Ge", "Ge", "Ge", "Ni", "Ge", "Ge", "Ge", "Ge", "Ge", "Ni", "Ni", "Ni", "Ni", "Ni", "Ni", "Ni", "Ni", "Ni", "Ni", "Ta", "Ta", "Ta", "Ta", "Ta", "Ni", "Ni", "Ni", "Ni", "Ni", "Ni", "Ni", "Ni", "Ni", "Ni", "Ta", "Ta", "Ta", "Ta", "Ta", "Ni", "Ni", "Ni", "Ni", "Ni", "Ni", "Ni", "Ni", "Ni", "Ni", "Ta", "Ta", "Ta", "Ta", "Ta", "Ni", "Ni", "Ni", "Ni", "Ni"], "cartesian_positions_angstrom": [[-6.633, -0.002, -15.332], [-6.638, -3.23, -15.335], [-2.626, -4.804, -15.337], [-6.638, -6.412, -15.303], [-2.624, -1.621, -15.302], [-0.953, -0.003, -14.361], [-8.971, -3.232, -14.335], [-4.957, -4.804, -14.335], [-4.945, -1.612, -14.336], [-8.959, -6.422, -14.335], [-7.268, -1.628, -13.451], [-3.255, -6.408, -13.448], [-7.253, -4.802, -13.349], [-3.239, -3.236, -13.348], [-3.244, -0.006, -13.337], [-5.574, -0.004, -12.364], [-1.538, -1.607, -12.292], [-5.55, -6.429, -12.29], [-5.554, -3.172, -12.282], [-9.567, -4.865, -12.278], [-7.896, -0.007, -11.748], [-7.91, -3.16, -11.654], [-3.897, -4.877, -11.654], [-7.887, -6.415, -11.618], [-3.875, -1.622, -11.616], [-6.048, -2.17, -10.067], [-10.054, -5.85, -10.063], [-5.972, -6.082, -9.95], [-1.958, -1.946, -9.951], [-6.076, 0.004, -8.717], [-5.993, -4.065, -8.501], [-1.981, -3.956, -8.498], [-1.997, 0.0, -8.476], [-4.078, 0.003, -7.17], [-7.999, 0.002, -7.122], [-8.005, -4.0, -7.086], [-3.993, -4.02, -7.084], [-3.999, -6.028, -5.675], [-8.039, -6.031, -5.694], [-8.012, -1.994, -5.675], [-4.027, -1.99, -5.694], [-6.02, -2.007, -4.257], [-2.007, -2.007, -4.257], [-6.02, -6.02, -4.257], [-10.033, -6.02, -4.257], [-6.02, 0.0, -2.838], [-2.007, 0.0, -2.838], [-6.02, -4.013, -2.838], [-10.033, -4.013, -2.838], [-4.013, -4.013, -1.419], [-8.027, -4.013, -1.419], [0.0, 0.0, -1.419], [-4.013, 0.0, -1.419], [-4.013, -2.007, 0.0], [-8.027, -2.007, 0.0], [-4.013, -6.02, 0.0], [-8.027, -6.02, 0.0], [-10.033, -6.02, 1.419], [-6.02, -6.02, 1.419], [-6.02, -2.007, 1.419], [-2.007, -2.007, 1.419], [-10.033, -4.013, 2.838], [-6.02, -4.013, 2.838], [-6.02, 0.0, 2.838], [-2.007, 0.0, 2.838], [-8.027, -8.027, 4.257], [-4.013, -8.027, 4.257], [-4.013, -4.013, 4.257], [-8.027, -4.013, 4.257], [-8.022, -6.033, 5.696], [-4.01, -6.007, 5.695], [-4.015, -2.007, 5.691], [-8.045, -2.007, 5.656], [-6.06, -2.01, 7.073], [-1.99, -2.009, 7.112], [-6.016, -6.038, 7.134], [-10.029, -6.008, 7.133], [-6.114, -3.999, 8.51], [-6.114, -0.022, 8.509], [-9.946, -3.992, 8.573], [-1.919, -0.03, 8.576], [-4.048, -3.986, 9.78], [-4.05, -0.045, 9.782], [-7.986, -3.806, 10.177], [-7.982, -0.22, 10.177], [-4.079, -2.016, 11.228], [-8.135, -6.106, 11.224], [-4.12, -5.949, 11.228], [-7.77, -2.013, 11.72], [-2.075, -2.012, 12.742], [-6.31, -6.766, 12.86], [-10.325, -5.281, 12.862], [-6.264, -3.591, 12.882], [-6.266, -0.434, 12.882], [-8.642, -6.799, 13.504], [-4.628, -5.249, 13.506], [-8.61, -3.709, 13.511], [-0.584, -0.312, 13.508], [-4.582, -2.011, 13.543], [-2.911, -0.404, 14.531], [-2.911, -3.615, 14.532], [-6.958, -2.01, 14.556], [-10.936, -6.83, 14.638], [-6.922, -5.219, 14.639], [-1.22, -2.01, 15.492], [-5.223, -0.412, 15.541], [-5.224, -3.608, 15.541], [-5.228, -6.84, 15.552], [-9.241, -5.209, 15.553], [-3.537, -2.011, 16.473], [-7.559, -6.849, 16.516], [-3.547, -5.203, 16.514], [-7.555, -0.438, 16.522], [-7.555, -3.586, 16.523], [-5.84, -2.011, 17.506], [-1.846, -3.597, 17.485], [-5.869, -5.221, 17.474], [-9.881, -6.83, 17.475], [-1.845, -0.427, 17.488], [-8.183, -2.013, 18.485], [-4.166, -3.616, 18.48], [-8.185, -5.223, 18.478], [-4.171, -6.828, 18.477], [-4.165, -0.409, 18.483], [-2.478, -2.018, 19.477], [-6.495, -3.626, 19.46], [-10.505, -5.223, 19.46], [-6.492, -6.828, 19.461], [-6.492, -0.402, 19.464], [-4.8, -2.02, 20.44], [-8.811, -3.624, 20.454], [-4.797, -5.221, 20.439], [-8.809, -6.827, 20.444], [-0.783, -0.405, 20.445], [-7.123, -2.015, 21.426], [-3.112, -3.622, 21.431], [-7.122, -5.226, 21.427], [-11.136, -6.826, 21.424], [-3.111, -0.413, 21.425], [-1.419, -2.009, 22.429], [-5.424, -3.622, 22.43], [-9.444, -5.236, 22.434], [-5.435, -6.825, 22.416], [-5.436, -0.418, 22.414]]}, "structure_relaxed_in_r2scan": {"lattice_angstrom": [[-8.027, 0.0, 0.0], [-4.013, -8.027, 0.0], [-1.147, -3.624, 38.694]], "species": ["Ni", "Ni", "Ni", "Ni", "Ni", "Ta", "Ta", "Ta", "Ta", "Ta", "Ni", "Ni", "Ni", "Ni", "Ni", "Ni", "Ni", "Ni", "Ni", "Ni", "Ge", "Ge", "Ge", "Ge", "Ge", "Ge", "Ge", "Ge", "Ge", "Ge", "Ge", "Ge", "Ge", "Ge", "Ge", "Ge", "Ge", "Ge", "Ge", "Ge", "Ge", "Ge", "Ge", "Ge", "Ge", "Ge", "Ge", "Ge", "Ge", "Ge", "Ge", "Ge", "Ge", "Ge", "Ge", "Ge", "Ge", "Ge", "Ge", "Ge", "Ge", "Ge", "Ge", "Ge", "Ge", "Ge", "Ge", "Ge", "Ge", "Ge", "Ge", "Ge", "Ge", "Ge", "Ge", "Ge", "Ge", "Ge", "Ge", "Ge", "Ge", "Ge", "Ge", "Ge", "Ge", "Ge", "Ge", "Ge", "Ni", "Ge", "Ge", "Ge", "Ge", "Ge", "Ni", "Ni", "Ni", "Ni", "Ni", "Ni", "Ni", "Ni", "Ni", "Ni", "Ta", "Ta", "Ta", "Ta", "Ta", "Ni", "Ni", "Ni", "Ni", "Ni", "Ni", "Ni", "Ni", "Ni", "Ni", "Ta", "Ta", "Ta", "Ta", "Ta", "Ni", "Ni", "Ni", "Ni", "Ni", "Ni", "Ni", "Ni", "Ni", "Ni", "Ta", "Ta", "Ta", "Ta", "Ta", "Ni", "Ni", "Ni", "Ni", "Ni"], "cartesian_positions_angstrom": [[-6.644, 0.0, -15.336], [-6.645, -3.216, -15.299], [-2.638, -4.807, -15.308], [-6.659, -6.401, -15.291], [-2.644, -1.627, -15.276], [-0.982, 0.001, -14.358], [-8.987, -3.228, -14.318], [-4.976, -4.798, -14.318], [-4.97, -1.599, -14.313], [-8.982, -6.421, -14.325], [-7.306, -1.592, -13.471], [-3.292, -6.434, -13.476], [-7.286, -4.793, -13.362], [-3.27, -3.24, -13.356], [-3.288, 0.008, -13.341], [-5.617, 0.013, -12.361], [-1.577, -1.577, -12.314], [-5.584, -6.452, -12.315], [-5.612, -3.16, -12.306], [-9.62, -4.881, -12.304], [-7.92, -0.004, -11.7], [-7.954, -3.143, -11.657], [-3.936, -4.894, -11.657], [-7.91, -6.397, -11.607], [-3.907, -1.63, -11.608], [-6.012, -2.107, -10.07], [-10.028, -5.921, -10.07], [-5.964, -6.076, -9.955], [-1.945, -1.974, -9.96], [-6.045, -0.002, -8.673], [-5.98, -4.044, -8.524], [-1.967, -3.991, -8.517], [-1.981, -0.011, -8.481], [-4.049, -0.001, -7.146], [-7.983, -0.002, -7.109], [-7.992, -4.002, -7.092], [-3.983, -4.029, -7.091], [-4.0, -6.03, -5.674], [-8.033, -6.028, -5.69], [-8.012, -2.001, -5.674], [-4.021, -2.001, -5.69], [-6.02, -2.007, -4.257], [-2.007, -2.007, -4.257], [-6.02, -6.02, -4.257], [-10.033, -6.02, -4.257], [-6.02, 0.0, -2.838], [-2.007, 0.0, -2.838], [-6.02, -4.013, -2.838], [-10.033, -4.013, -2.838], [-4.013, -4.013, -1.419], [-8.027, -4.013, -1.419], [0.0, 0.0, -1.419], [-4.013, 0.0, -1.419], [-4.013, -2.007, 0.0], [-8.027, -2.007, 0.0], [-4.013, -6.02, 0.0], [-8.027, -6.02, 0.0], [-10.033, -6.02, 1.419], [-6.02, -6.02, 1.419], [-6.02, -2.007, 1.419], [-2.007, -2.007, 1.419], [-10.033, -4.013, 2.838], [-6.02, -4.013, 2.838], [-6.02, 0.0, 2.838], [-2.007, 0.0, 2.838], [-8.027, -8.027, 4.257], [-4.013, -8.027, 4.257], [-4.013, -4.013, 4.257], [-8.027, -4.013, 4.257], [-8.021, -6.034, 5.694], [-4.007, -6.005, 5.694], [-4.007, -2.006, 5.69], [-8.044, -2.006, 5.65], [-6.056, -2.002, 7.059], [-1.985, -2.003, 7.116], [-6.012, -6.029, 7.131], [-10.025, -6.005, 7.132], [-6.112, -3.981, 8.497], [-6.11, -0.022, 8.5], [-9.946, -3.99, 8.574], [-1.917, -0.015, 8.575], [-4.051, -3.963, 9.786], [-4.048, -0.034, 9.787], [-7.976, -3.79, 10.16], [-7.972, -0.214, 10.166], [-4.056, -1.998, 11.244], [-8.122, -6.083, 11.217], [-4.105, -5.94, 11.215], [-7.798, -2.006, 11.702], [-2.064, -2.013, 12.748], [-6.271, -6.764, 12.865], [-10.287, -5.29, 12.865], [-6.246, -3.557, 12.866], [-6.252, -0.479, 12.88], [-8.628, -6.82, 13.507], [-4.611, -5.24, 13.524], [-8.593, -3.692, 13.536], [-0.57, -0.338, 13.541], [-4.546, -2.017, 13.577], [-2.89, -0.394, 14.556], [-2.887, -3.636, 14.556], [-6.932, -2.018, 14.575], [-10.918, -6.853, 14.644], [-6.911, -5.214, 14.641], [-1.207, -2.016, 15.486], [-5.21, -0.414, 15.547], [-5.212, -3.624, 15.542], [-5.214, -6.842, 15.548], [-9.232, -5.223, 15.546], [-3.531, -2.022, 16.449], [-7.548, -6.834, 16.507], [-3.537, -5.22, 16.504], [-7.55, -0.438, 16.521], [-7.552, -3.598, 16.513], [-5.85, -2.02, 17.503], [-1.859, -3.601, 17.466], [-5.874, -5.219, 17.478], [-9.888, -6.842, 17.477], [-1.858, -0.438, 17.481], [-8.19, -2.022, 18.48], [-4.172, -3.617, 18.478], [-8.195, -5.225, 18.474], [-4.183, -6.832, 18.473], [-4.172, -0.415, 18.479], [-2.482, -2.024, 19.481], [-6.502, -3.633, 19.458], [-10.514, -5.227, 19.455], [-6.502, -6.832, 19.459], [-6.503, -0.414, 19.451], [-4.819, -2.019, 20.454], [-8.828, -3.627, 20.465], [-4.816, -5.226, 20.447], [-8.833, -6.829, 20.441], [-0.806, -0.4, 20.441], [-7.139, -2.014, 21.422], [-3.129, -3.628, 21.425], [-7.139, -5.234, 21.426], [-11.157, -6.831, 21.422], [-3.13, -0.411, 21.425], [-1.442, -2.004, 22.436], [-5.444, -3.626, 22.446], [-9.469, -5.244, 22.442], [-5.458, -6.827, 22.43], [-5.458, -0.403, 22.434]]}}, {"contact_face": "(001)", "contact_strains_percent": [0.9, 0.9], "area_angstrom2": 80.5, "formula": "Ge84Ni65Ta24", "electron_barrier_eV": 0.56, "hole_barrier_eV": 0.09, "interface_energy_J_per_m2": 1.07, "rough_electron_barriers_at_the_semiconductors_upper_and_lower_faces_from_the_field_in_its_middle_eV": [0.47, 0.65], "depth_of_the_deepest_atom_whose_bonding_differs_from_the_bulks_angstrom": 4.2, "k_mesh": [4, 4, 1], "largest_force_eV_per_angstrom": 0.085, "relaxation_settled": true, "thickest_mixed_layer_angstrom": 1.6, "contact_atoms": 89, "contact_atoms_over_3.6_angstrom_from_the_semiconductors": 54, "structure_from_the_learned_potential": {"lattice_angstrom": [[4.013, 8.027, 0.0], [-8.027, 4.013, 0.0], [-3.424, 2.171, 37.093]], "species": ["Ta", "Ta", "Ta", "Ta", "Ta", "Ta", "Ta", "Ta", "Ni", "Ni", "Ni", "Ni", "Ni", "Ni", "Ni", "Ni", "Ni", "Ni", "Ni", "Ni", "Ge", "Ge", "Ni", "Ni", "Ge", "Ni", "Ge", "Ge", "Ni", "Ge", "Ge", "Ge", "Ge", "Ge", "Ge", "Ge", "Ge", "Ge", "Ge", "Ge", "Ge", "Ge", "Ge", "Ge", "Ge", "Ge", "Ge", "Ge", "Ge", "Ge", "Ge", "Ge", "Ge", "Ge", "Ge", "Ge", "Ge", "Ge", "Ge", "Ge", "Ge", "Ge", "Ge", "Ge", "Ge", "Ge", "Ge", "Ge", "Ge", "Ge", "Ge", "Ge", "Ge", "Ge", "Ge", "Ge", "Ge", "Ge", "Ge", "Ge", "Ge", "Ge", "Ge", "Ge", "Ge", "Ge", "Ge", "Ge", "Ge", "Ge", "Ge", "Ge", "Ge", "Ge", "Ge", "Ge", "Ge", "Ge", "Ge", "Ge", "Ni", "Ge", "Ge", "Ge", "Ge", "Ge", "Ge", "Ge", "Ge", "Ni", "Ni", "Ni", "Ni", "Ni", "Ni", "Ni", "Ni", "Ni", "Ni", "Ni", "Ni", "Ni", "Ni", "Ni", "Ni", "Ta", "Ta", "Ta", "Ta", "Ta", "Ta", "Ta", "Ta", "Ni", "Ni", "Ni", "Ni", "Ni", "Ni", "Ni", "Ni", "Ni", "Ni", "Ni", "Ni", "Ni", "Ni", "Ni", "Ni", "Ta", "Ta", "Ta", "Ta", "Ta", "Ta", "Ta", "Ta", "Ni", "Ni", "Ni", "Ni", "Ni", "Ni", "Ni", "Ni", "Ni", "Ni", "Ni", "Ni", "Ni", "Ni", "Ni", "Ni"], "cartesian_positions_angstrom": [[-3.432, 6.534, -13.361], [-4.356, 9.685, -13.348], [0.576, 4.499, -13.339], [2.547, 8.515, -13.342], [-2.352, 3.655, -13.321], [-1.456, 10.54, -13.248], [-0.353, 7.678, -13.298], [-6.35, 5.689, -13.232], [1.534, 6.415, -12.078], [-0.499, 2.335, -12.096], [-3.353, 1.8, -12.045], [-1.311, 5.767, -12.015], [-5.2, 7.841, -11.914], [-4.525, 4.344, -11.887], [-7.288, 3.849, -11.868], [-2.536, 8.319, -11.84], [0.566, 4.158, -10.888], [-0.197, 7.836, -10.781], [2.358, 8.366, -10.724], [-2.098, 3.8, -10.694], [-3.499, 6.044, -10.664], [-4.097, 10.078, -10.634], [-1.573, 10.284, -10.453], [-5.983, 6.012, -10.315], [-0.258, 2.021, -9.83], [1.763, 5.994, -9.756], [-3.321, 1.972, -9.739], [-0.676, 5.8, -9.712], [-4.094, 7.978, -9.55], [-1.817, 8.372, -9.022], [-5.949, 4.052, -8.947], [1.754, 3.893, -8.707], [1.964, 7.846, -8.409], [-1.987, 4.05, -8.348], [-7.901, 3.987, -7.223], [-4.021, 8.038, -7.216], [-4.135, 4.1, -7.146], [-0.112, 8.091, -7.077], [0.025, 3.922, -6.941], [-0.015, 10.112, -5.688], [-4.016, 6.072, -5.713], [-3.995, 10.037, -5.747], [0.015, 1.88, -5.648], [-0.011, 6.04, -5.672], [2.007, 6.02, -4.257], [-2.007, 2.007, -4.257], [-2.007, 6.02, -4.257], [-2.007, 10.033, -4.257], [-6.02, 6.02, -4.257], [2.007, 8.027, -2.838], [-2.007, 4.013, -2.838], [-2.007, 8.027, -2.838], [-6.02, 4.013, -2.838], [-6.02, 8.027, -2.838], [-4.013, 8.027, -1.419], [0.0, 0.0, -1.419], [0.0, 4.013, -1.419], [0.0, 8.027, -1.419], [-4.013, 4.013, -1.419], [-4.013, 10.033, 0.0], [0.0, 2.007, 0.0], [0.0, 6.02, 0.0], [0.0, 10.033, 0.0], [-4.013, 6.02, 0.0], [-2.007, 6.02, 1.419], [-2.007, 10.033, 1.419], [-6.02, 6.02, 1.419], [2.007, 6.02, 1.419], [-2.007, 2.007, 1.419], [-2.007, 8.027, 2.838], [-6.02, 4.013, 2.838], [-6.02, 8.027, 2.838], [2.007, 8.027, 2.838], [-2.007, 4.013, 2.838], [0.0, 4.013, 4.257], [0.0, 8.027, 4.257], [-4.013, 4.013, 4.257], [-4.013, 8.027, 4.257], [0.0, 0.0, 4.257], [-0.054, 6.031, 5.7], [0.01, 10.027, 5.678], [-3.965, 6.01, 5.698], [-4.059, 10.038, 5.676], [0.022, 2.004, 5.677], [-5.978, 5.971, 7.082], [-2.029, 10.02, 7.058], [1.942, 6.055, 7.115], [-1.981, 2.01, 7.112], [-2.01, 6.034, 7.234], [-5.975, 7.99, 8.441], [-6.074, 3.971, 8.522], [2.04, 8.058, 8.592], [-2.005, 3.955, 8.611], [-2.021, 8.121, 8.628], [0.107, 3.745, 9.903], [-4.105, 8.684, 9.892], [-4.082, 3.602, 9.932], [-3.954, 11.309, 10.065], [-0.303, 9.063, 10.241], [0.506, 6.038, 10.705], [1.715, 8.055, 10.886], [-3.975, 4.672, 12.262], [-4.778, 7.933, 12.263], [0.089, 2.731, 12.287], [-6.751, 3.85, 12.331], [-1.733, 8.628, 12.387], [-2.632, 1.868, 12.404], [-1.063, 5.945, 12.484], [2.372, 6.479, 12.511], [-5.824, 5.969, 13.222], [-3.061, 6.702, 13.356], [-0.85, 0.579, 13.366], [1.007, 4.71, 13.381], [-1.843, 3.907, 13.365], [-4.853, 2.603, 13.413], [-3.551, 9.833, 13.432], [0.46, 7.844, 13.457], [-3.958, 4.676, 14.696], [0.098, 2.66, 14.698], [-6.74, 3.905, 14.707], [-4.864, 7.938, 14.71], [-1.733, 8.583, 14.743], [-2.716, 1.868, 14.76], [-0.856, 5.924, 14.772], [2.272, 6.592, 14.803], [-5.826, 5.846, 15.996], [-4.83, 2.688, 16.005], [-0.81, 0.686, 16.016], [-1.815, 3.833, 16.02], [1.109, 4.724, 16.021], [0.301, 7.802, 16.035], [-2.909, 6.736, 16.026], [-3.707, 9.804, 16.032], [-6.763, 3.889, 17.296], [-1.789, 8.605, 17.307], [-2.752, 1.885, 17.319], [2.228, 6.595, 17.327], [-4.832, 7.931, 17.297], [-3.892, 4.646, 17.29], [-0.816, 5.924, 17.314], [0.125, 2.638, 17.299], [-0.884, 0.639, 18.607], [-3.688, 9.869, 18.603], [-4.9, 2.64, 18.593], [0.327, 7.865, 18.613], [1.082, 4.661, 18.605], [-5.761, 5.89, 18.589], [-2.932, 6.67, 18.594], [-1.741, 3.879, 18.608], [-2.789, 1.819, 19.916], [2.206, 6.699, 19.913], [-6.807, 3.82, 19.9], [-1.813, 8.699, 19.895], [-0.796, 5.833, 19.907], [0.167, 2.695, 19.911], [-4.809, 7.838, 19.895], [-3.847, 4.699, 19.891], [-0.901, 0.635, 21.221], [-3.719, 9.889, 21.204], [-4.906, 2.63, 21.189], [0.303, 7.888, 21.213], [1.116, 4.648, 21.205], [-5.753, 5.887, 21.195], [-2.907, 6.642, 21.186], [-1.72, 3.886, 21.227], [-2.744, 1.921, 22.551], [2.171, 6.636, 22.534], [-6.8, 3.912, 22.493], [-1.861, 8.606, 22.471], [-0.752, 5.906, 22.517], [0.122, 2.604, 22.547], [-4.764, 7.917, 22.496], [-3.864, 4.592, 22.473]]}, "structure_relaxed_in_r2scan": {"lattice_angstrom": [[4.013, 8.027, 0.0], [-8.027, 4.013, 0.0], [-3.43, 2.182, 37.049]], "species": ["Ta", "Ta", "Ta", "Ta", "Ta", "Ta", "Ta", "Ta", "Ni", "Ni", "Ni", "Ni", "Ni", "Ni", "Ni", "Ni", "Ni", "Ni", "Ni", "Ni", "Ge", "Ge", "Ni", "Ni", "Ge", "Ni", "Ge", "Ge", "Ni", "Ge", "Ge", "Ge", "Ge", "Ge", "Ge", "Ge", "Ge", "Ge", "Ge", "Ge", "Ge", "Ge", "Ge", "Ge", "Ge", "Ge", "Ge", "Ge", "Ge", "Ge", "Ge", "Ge", "Ge", "Ge", "Ge", "Ge", "Ge", "Ge", "Ge", "Ge", "Ge", "Ge", "Ge", "Ge", "Ge", "Ge", "Ge", "Ge", "Ge", "Ge", "Ge", "Ge", "Ge", "Ge", "Ge", "Ge", "Ge", "Ge", "Ge", "Ge", "Ge", "Ge", "Ge", "Ge", "Ge", "Ge", "Ge", "Ge", "Ge", "Ge", "Ge", "Ge", "Ge", "Ge", "Ge", "Ge", "Ge", "Ge", "Ge", "Ge", "Ni", "Ge", "Ge", "Ge", "Ge", "Ge", "Ge", "Ge", "Ge", "Ni", "Ni", "Ni", "Ni", "Ni", "Ni", "Ni", "Ni", "Ni", "Ni", "Ni", "Ni", "Ni", "Ni", "Ni", "Ni", "Ta", "Ta", "Ta", "Ta", "Ta", "Ta", "Ta", "Ta", "Ni", "Ni", "Ni", "Ni", "Ni", "Ni", "Ni", "Ni", "Ni", "Ni", "Ni", "Ni", "Ni", "Ni", "Ni", "Ni", "Ta", "Ta", "Ta", "Ta", "Ta", "Ta", "Ta", "Ta", "Ni", "Ni", "Ni", "Ni", "Ni", "Ni", "Ni", "Ni", "Ni", "Ni", "Ni", "Ni", "Ni", "Ni", "Ni", "Ni"], "cartesian_positions_angstrom": [[-3.416, 6.544, -13.354], [-4.369, 9.664, -13.335], [0.602, 4.518, -13.326], [2.568, 8.537, -13.341], [-2.36, 3.608, -13.327], [-1.445, 10.549, -13.245], [-0.362, 7.639, -13.285], [-6.345, 5.669, -13.222], [1.577, 6.461, -12.1], [-0.469, 2.361, -12.11], [-3.399, 1.77, -12.039], [-1.363, 5.701, -12.034], [-5.13, 7.813, -11.878], [-4.474, 4.336, -11.887], [-7.295, 3.812, -11.889], [-2.535, 8.351, -11.828], [0.604, 4.145, -10.871], [-0.2, 7.805, -10.75], [2.358, 8.384, -10.716], [-2.078, 3.747, -10.693], [-3.542, 6.073, -10.66], [-4.091, 10.066, -10.611], [-1.544, 10.32, -10.438], [-6.008, 5.986, -10.308], [-0.27, 2.036, -9.855], [1.752, 6.023, -9.781], [-3.302, 1.951, -9.74], [-0.678, 5.759, -9.762], [-4.064, 7.982, -9.511], [-1.799, 8.406, -9.013], [-5.964, 4.043, -8.899], [1.763, 3.931, -8.712], [1.987, 7.83, -8.39], [-1.986, 4.048, -8.345], [-7.9, 3.984, -7.191], [-4.017, 8.025, -7.183], [-4.13, 4.101, -7.132], [-0.108, 8.082, -7.09], [0.043, 3.951, -6.944], [-0.02, 10.101, -5.69], [-4.016, 6.058, -5.698], [-3.999, 10.036, -5.731], [0.015, 1.905, -5.653], [-0.014, 6.046, -5.666], [2.007, 6.02, -4.257], [-2.007, 2.007, -4.257], [-2.007, 6.02, -4.257], [-2.007, 10.033, -4.257], [-6.02, 6.02, -4.257], [2.007, 8.027, -2.838], [-2.007, 4.013, -2.838], [-2.007, 8.027, -2.838], [-6.02, 4.013, -2.838], [-6.02, 8.027, -2.838], [-4.013, 8.027, -1.419], [0.0, 0.0, -1.419], [0.0, 4.013, -1.419], [0.0, 8.027, -1.419], [-4.013, 4.013, -1.419], [-4.013, 10.033, 0.0], [0.0, 2.007, 0.0], [0.0, 6.02, 0.0], [0.0, 10.033, 0.0], [-4.013, 6.02, 0.0], [-2.007, 6.02, 1.419], [-2.007, 10.033, 1.419], [-6.02, 6.02, 1.419], [2.007, 6.02, 1.419], [-2.007, 2.007, 1.419], [-2.007, 8.027, 2.838], [-6.02, 4.013, 2.838], [-6.02, 8.027, 2.838], [2.007, 8.027, 2.838], [-2.007, 4.013, 2.838], [0.0, 4.013, 4.257], [0.0, 8.027, 4.257], [-4.013, 4.013, 4.257], [-4.013, 8.027, 4.257], [0.0, 0.0, 4.257], [-0.048, 6.029, 5.697], [0.004, 10.029, 5.68], [-3.968, 6.007, 5.696], [-4.056, 10.04, 5.688], [0.024, 2.008, 5.671], [-5.982, 5.979, 7.079], [-2.029, 10.03, 7.072], [1.937, 6.048, 7.125], [-1.983, 2.023, 7.097], [-2.002, 6.034, 7.229], [-5.959, 7.986, 8.462], [-6.092, 3.995, 8.536], [2.034, 8.078, 8.568], [-1.998, 3.96, 8.611], [-1.994, 8.11, 8.638], [0.112, 3.739, 9.923], [-4.079, 8.717, 9.898], [-4.081, 3.592, 9.924], [-3.975, 11.337, 10.065], [-0.232, 9.059, 10.196], [0.478, 6.066, 10.682], [1.772, 8.037, 10.901], [-3.968, 4.611, 12.253], [-4.757, 7.977, 12.25], [0.101, 2.662, 12.264], [-6.732, 3.933, 12.318], [-1.752, 8.601, 12.368], [-2.634, 1.896, 12.412], [-1.06, 5.948, 12.484], [2.334, 6.448, 12.521], [-5.771, 6.008, 13.217], [-3.062, 6.666, 13.336], [-0.889, 0.554, 13.343], [0.997, 4.672, 13.351], [-1.783, 3.889, 13.382], [-4.893, 2.571, 13.391], [-3.541, 9.903, 13.413], [0.43, 7.857, 13.45], [-3.932, 4.662, 14.67], [0.143, 2.634, 14.678], [-6.77, 3.942, 14.693], [-4.822, 7.924, 14.686], [-1.76, 8.595, 14.725], [-2.764, 1.848, 14.753], [-0.822, 5.889, 14.763], [2.239, 6.621, 14.796], [-5.815, 5.832, 15.992], [-4.84, 2.713, 15.991], [-0.814, 0.707, 16.008], [-1.81, 3.799, 16.012], [1.142, 4.727, 16.01], [0.261, 7.788, 16.028], [-2.873, 6.738, 16.012], [-3.742, 9.801, 16.017], [-6.794, 3.846, 17.276], [-1.795, 8.673, 17.285], [-2.794, 1.833, 17.299], [2.224, 6.662, 17.309], [-4.82, 7.874, 17.274], [-3.858, 4.687, 17.265], [-0.808, 5.854, 17.299], [0.151, 2.684, 17.278], [-0.857, 0.69, 18.588], [-3.728, 9.83, 18.578], [-4.874, 2.689, 18.571], [0.28, 7.82, 18.598], [1.128, 4.698, 18.584], [-5.786, 5.846, 18.567], [-2.888, 6.709, 18.568], [-1.772, 3.83, 18.588], [-2.805, 1.796, 19.896], [2.209, 6.73, 19.89], [-6.823, 3.791, 19.877], [-1.809, 8.736, 19.871], [-0.8, 5.803, 19.884], [0.179, 2.718, 19.891], [-4.812, 7.806, 19.872], [-3.83, 4.728, 19.867], [-0.876, 0.682, 21.197], [-3.765, 9.834, 21.174], [-4.883, 2.694, 21.16], [0.273, 7.847, 21.191], [1.146, 4.688, 21.179], [-5.778, 5.826, 21.164], [-2.867, 6.696, 21.155], [-1.736, 3.844, 21.206], [-2.769, 1.881, 22.519], [2.198, 6.689, 22.512], [-6.834, 3.849, 22.467], [-1.845, 8.669, 22.435], [-0.778, 5.856, 22.499], [0.146, 2.647, 22.517], [-4.78, 7.848, 22.468], [-3.823, 4.65, 22.442]]}}, {"contact_face": "(112)", "contact_strains_percent": [0.9, -0.3], "area_angstrom2": 80.5, "formula": "Ge72Ni58Ta24", "electron_barrier_eV": 0.57, "hole_barrier_eV": 0.08, "interface_energy_J_per_m2": 1.0, "rough_electron_barriers_at_the_semiconductors_upper_and_lower_faces_from_the_field_in_its_middle_eV": [0.71, 0.43], "depth_of_the_deepest_atom_whose_bonding_differs_from_the_bulks_angstrom": 5.7, "k_mesh": [4, 4, 1], "largest_force_eV_per_angstrom": 0.063, "relaxation_settled": true, "thickest_mixed_layer_angstrom": 1.7, "contact_atoms": 82, "contact_atoms_over_3.6_angstrom_from_the_semiconductors": 46, "structure_from_the_learned_potential": {"lattice_angstrom": [[4.013, 8.027, 0.0], [-8.027, 4.013, 0.0], [3.669, 2.648, 32.579]], "species": ["Ta", "Ta", "Ta", "Ta", "Ni", "Ni", "Ni", "Ni", "Ni", "Ni", "Ni", "Ni", "Ta", "Ta", "Ta", "Ta", "Ni", "Ni", "Ni", "Ni", "Ni", "Ge", "Ni", "Ni", "Ge", "Ge", "Ge", "Ge", "Ge", "Ge", "Ni", "Ni", "Ge", "Ge", "Ge", "Ge", "Ge", "Ge", "Ge", "Ge", "Ge", "Ge", "Ge", "Ge", "Ge", "Ge", "Ge", "Ge", "Ge", "Ge", "Ge", "Ge", "Ge", "Ge", "Ge", "Ge", "Ge", "Ge", "Ge", "Ge", "Ge", "Ge", "Ge", "Ge", "Ge", "Ge", "Ge", "Ge", "Ge", "Ge", "Ge", "Ge", "Ge", "Ge", "Ge", "Ge", "Ge", "Ge", "Ge", "Ge", "Ge", "Ge", "Ge", "Ge", "Ge", "Ge", "Ge", "Ge", "Ge", "Ge", "Ni", "Ge", "Ge", "Ge", "Ge", "Ge", "Ge", "Ge", "Ni", "Ni", "Ni", "Ni", "Ni", "Ni", "Ni", "Ni", "Ta", "Ta", "Ta", "Ta", "Ni", "Ni", "Ni", "Ni", "Ni", "Ni", "Ni", "Ni", "Ta", "Ta", "Ta", "Ta", "Ni", "Ni", "Ni", "Ni", "Ni", "Ni", "Ni", "Ni", "Ta", "Ta", "Ta", "Ta", "Ni", "Ni", "Ni", "Ni", "Ni", "Ni", "Ni", "Ni", "Ta", "Ta", "Ta", "Ta", "Ni", "Ni", "Ni", "Ni", "Ni", "Ni", "Ni", "Ni"], "cartesian_positions_angstrom": [[-0.351, 1.659, -13.237], [-2.323, 7.654, -13.169], [1.697, 5.638, -13.153], [-4.362, 3.65, -13.179], [-2.248, 10.089, -12.316], [-0.208, 4.097, -12.297], [1.762, 8.158, -12.298], [-4.204, 6.098, -12.26], [-2.405, 2.671, -12.037], [-0.324, 6.7, -12.006], [-6.396, 4.667, -12.061], [-4.383, 8.648, -11.927], [-4.33, 11.136, -11.244], [-6.32, 7.111, -11.118], [-2.185, 5.079, -11.08], [-0.285, 9.173, -11.016], [-0.465, 1.624, -10.704], [-2.325, 7.628, -10.624], [1.656, 5.587, -10.513], [-4.402, 3.75, -10.576], [-2.393, 10.279, -9.759], [-4.166, 6.239, -9.756], [-0.317, 4.15, -9.57], [1.629, 8.123, -9.524], [-2.242, 2.629, -9.568], [-0.292, 6.566, -9.577], [-6.578, 4.682, -9.673], [-4.714, 10.159, -8.877], [-6.06, 7.778, -8.514], [-2.006, 8.395, -8.412], [-0.169, 10.019, -8.356], [0.131, 2.05, -8.14], [-3.454, 4.015, -7.076], [0.504, 8.011, -7.145], [-0.867, 4.125, -7.245], [3.061, 8.093, -7.206], [-4.044, 8.078, -6.961], [-6.024, 3.392, -7.61], [0.042, 10.035, -5.677], [-4.007, 5.982, -5.658], [-4.031, 10.197, -5.684], [-0.04, 2.109, -5.762], [-0.013, 5.982, -5.754], [2.007, 6.02, -4.257], [-2.007, 2.007, -4.257], [-2.007, 6.02, -4.257], [-2.007, 10.033, -4.257], [-6.02, 6.02, -4.257], [2.007, 8.027, -2.838], [-2.007, 4.013, -2.838], [-2.007, 8.027, -2.838], [-6.02, 4.013, -2.838], [-6.02, 8.027, -2.838], [-4.013, 8.027, -1.419], [0.0, 0.0, -1.419], [0.0, 4.013, -1.419], [0.0, 8.027, -1.419], [-4.013, 4.013, -1.419], [-4.013, 10.033, 0.0], [0.0, 2.007, 0.0], [0.0, 6.02, 0.0], [0.0, 10.033, 0.0], [-4.013, 6.02, 0.0], [-2.007, 6.02, 1.419], [-2.007, 10.033, 1.419], [-6.02, 6.02, 1.419], [2.007, 6.02, 1.419], [-2.007, 2.007, 1.419], [-2.007, 8.027, 2.838], [-6.02, 4.013, 2.838], [-6.02, 8.027, 2.838], [2.007, 8.027, 2.838], [-2.007, 4.013, 2.838], [0.0, 4.013, 4.257], [0.0, 8.027, 4.257], [-4.013, 4.013, 4.257], [-4.013, 8.027, 4.257], [0.0, 0.0, 4.257], [0.127, 6.051, 5.614], [-0.047, 10.02, 5.679], [-4.003, 5.961, 5.703], [-4.21, 10.087, 5.736], [0.026, 1.999, 5.768], [-1.848, 5.91, 6.987], [1.95, 9.296, 6.982], [-2.138, 10.207, 7.016], [-5.921, 5.974, 7.266], [1.833, 6.655, 7.365], [-2.221, 8.071, 8.111], [-0.485, 4.541, 8.738], [-0.341, 6.923, 9.029], [-4.87, 7.81, 8.764], [-6.115, 3.947, 8.793], [-2.131, 2.453, 9.123], [-4.528, 10.875, 10.134], [-2.695, 4.884, 10.187], [-0.522, 8.897, 10.18], [-6.662, 6.691, 10.275], [-2.717, 7.356, 10.257], [1.652, 5.503, 9.533], [-4.45, 3.277, 10.34], [-0.52, 1.199, 10.408], [1.459, 7.659, 11.15], [-0.521, 3.732, 11.211], [-2.514, 9.753, 11.203], [-4.562, 5.822, 11.211], [-0.644, 6.275, 11.522], [-4.698, 8.378, 11.546], [-6.561, 4.242, 11.651], [-2.571, 2.202, 11.744], [-4.521, 10.782, 12.568], [-2.54, 4.689, 12.569], [-0.547, 8.663, 12.576], [-6.519, 6.793, 12.626], [-2.738, 7.295, 12.778], [1.302, 5.345, 12.771], [-4.655, 3.22, 12.93], [-0.59, 1.295, 12.966], [1.453, 7.743, 13.728], [-2.578, 9.733, 13.729], [-0.556, 3.761, 13.755], [-4.579, 5.731, 13.74], [-2.642, 2.284, 14.231], [-6.668, 4.259, 14.183], [-0.709, 6.339, 14.068], [-4.737, 8.309, 14.079], [-4.548, 10.72, 15.097], [-0.523, 8.731, 15.099], [-6.555, 6.72, 15.117], [-2.528, 4.74, 15.094], [-2.663, 7.296, 15.488], [1.345, 5.286, 15.49], [-4.643, 3.261, 15.564], [-0.626, 1.25, 15.561], [1.464, 7.729, 16.393], [-2.549, 9.738, 16.389], [-0.55, 3.724, 16.4], [-4.554, 5.742, 16.363], [-4.721, 8.322, 16.698], [-0.707, 6.307, 16.702], [-6.685, 4.291, 16.785], [-2.683, 2.276, 16.794], [-2.595, 4.754, 17.595], [-6.63, 6.758, 17.609], [-0.587, 8.75, 17.605], [-4.6, 10.773, 17.603], [1.275, 5.318, 18.001], [-2.723, 7.325, 17.995], [-0.687, 1.282, 18.061], [-4.702, 3.289, 18.082], [-4.585, 5.764, 18.903], [-0.563, 3.737, 19.018], [-2.553, 9.727, 18.983], [1.451, 7.721, 19.008]]}, "structure_relaxed_in_r2scan": {"lattice_angstrom": [[4.013, 8.027, 0.0], [-8.027, 4.013, 0.0], [3.665, 2.629, 32.569]], "species": ["Ta", "Ta", "Ta", "Ta", "Ni", "Ni", "Ni", "Ni", "Ni", "Ni", "Ni", "Ni", "Ta", "Ta", "Ta", "Ta", "Ni", "Ni", "Ni", "Ni", "Ni", "Ge", "Ni", "Ni", "Ge", "Ge", "Ge", "Ge", "Ge", "Ge", "Ni", "Ni", "Ge", "Ge", "Ge", "Ge", "Ge", "Ge", "Ge", "Ge", "Ge", "Ge", "Ge", "Ge", "Ge", "Ge", "Ge", "Ge", "Ge", "Ge", "Ge", "Ge", "Ge", "Ge", "Ge", "Ge", "Ge", "Ge", "Ge", "Ge", "Ge", "Ge", "Ge", "Ge", "Ge", "Ge", "Ge", "Ge", "Ge", "Ge", "Ge", "Ge", "Ge", "Ge", "Ge", "Ge", "Ge", "Ge", "Ge", "Ge", "Ge", "Ge", "Ge", "Ge", "Ge", "Ge", "Ge", "Ge", "Ge", "Ge", "Ni", "Ge", "Ge", "Ge", "Ge", "Ge", "Ge", "Ge", "Ni", "Ni", "Ni", "Ni", "Ni", "Ni", "Ni", "Ni", "Ta", "Ta", "Ta", "Ta", "Ni", "Ni", "Ni", "Ni", "Ni", "Ni", "Ni", "Ni", "Ta", "Ta", "Ta", "Ta", "Ni", "Ni", "Ni", "Ni", "Ni", "Ni", "Ni", "Ni", "Ta", "Ta", "Ta", "Ta", "Ni", "Ni", "Ni", "Ni", "Ni", "Ni", "Ni", "Ni", "Ta", "Ta", "Ta", "Ta", "Ni", "Ni", "Ni", "Ni", "Ni", "Ni", "Ni", "Ni"], "cartesian_positions_angstrom": [[-0.344, 1.674, -13.228], [-2.31, 7.673, -13.15], [1.719, 5.65, -13.138], [-4.343, 3.654, -13.176], [-2.259, 10.127, -12.34], [-0.23, 4.137, -12.315], [1.74, 8.181, -12.317], [-4.218, 6.136, -12.267], [-2.401, 2.668, -12.013], [-0.311, 6.722, -11.976], [-6.387, 4.678, -12.066], [-4.377, 8.67, -11.901], [-4.332, 11.159, -11.266], [-6.339, 7.145, -11.144], [-2.186, 5.086, -11.089], [-0.301, 9.174, -11.008], [-0.458, 1.658, -10.679], [-2.314, 7.6, -10.605], [1.651, 5.605, -10.522], [-4.399, 3.769, -10.591], [-2.374, 10.294, -9.768], [-4.197, 6.241, -9.789], [-0.297, 4.129, -9.564], [1.608, 8.151, -9.498], [-2.284, 2.637, -9.578], [-0.313, 6.561, -9.557], [-6.548, 4.695, -9.696], [-4.717, 10.198, -8.883], [-6.013, 7.783, -8.512], [-1.995, 8.419, -8.407], [-0.165, 10.055, -8.277], [0.208, 2.001, -8.109], [-3.361, 3.992, -7.028], [0.525, 8.018, -7.149], [-0.803, 4.099, -7.222], [3.073, 8.074, -7.152], [-4.019, 8.05, -6.96], [-6.033, 3.446, -7.618], [0.032, 10.046, -5.66], [-4.008, 5.962, -5.655], [-4.035, 10.169, -5.675], [-0.042, 2.097, -5.742], [-0.012, 5.992, -5.752], [2.007, 6.02, -4.257], [-2.007, 2.007, -4.257], [-2.007, 6.02, -4.257], [-2.007, 10.033, -4.257], [-6.02, 6.02, -4.257], [2.007, 8.027, -2.838], [-2.007, 4.013, -2.838], [-2.007, 8.027, -2.838], [-6.02, 4.013, -2.838], [-6.02, 8.027, -2.838], [-4.013, 8.027, -1.419], [0.0, 0.0, -1.419], [0.0, 4.013, -1.419], [0.0, 8.027, -1.419], [-4.013, 4.013, -1.419], [-4.013, 10.033, 0.0], [0.0, 2.007, 0.0], [0.0, 6.02, 0.0], [0.0, 10.033, 0.0], [-4.013, 6.02, 0.0], [-2.007, 6.02, 1.419], [-2.007, 10.033, 1.419], [-6.02, 6.02, 1.419], [2.007, 6.02, 1.419], [-2.007, 2.007, 1.419], [-2.007, 8.027, 2.838], [-6.02, 4.013, 2.838], [-6.02, 8.027, 2.838], [2.007, 8.027, 2.838], [-2.007, 4.013, 2.838], [0.0, 4.013, 4.257], [0.0, 8.027, 4.257], [-4.013, 4.013, 4.257], [-4.013, 8.027, 4.257], [0.0, 0.0, 4.257], [0.147, 6.059, 5.6], [-0.029, 10.019, 5.678], [-4.016, 5.957, 5.704], [-4.178, 10.078, 5.713], [0.024, 1.999, 5.769], [-1.833, 5.966, 6.944], [1.957, 9.292, 6.981], [-2.123, 10.196, 7.018], [-5.936, 5.936, 7.278], [1.895, 6.633, 7.306], [-2.299, 8.07, 8.118], [-0.596, 4.571, 8.721], [-0.408, 6.94, 9.028], [-4.959, 7.828, 8.735], [-6.104, 3.909, 8.79], [-2.077, 2.428, 9.136], [-4.534, 10.884, 10.125], [-2.706, 4.828, 10.202], [-0.525, 8.898, 10.189], [-6.652, 6.639, 10.272], [-2.748, 7.328, 10.259], [1.606, 5.568, 9.506], [-4.484, 3.252, 10.391], [-0.547, 1.208, 10.494], [1.459, 7.667, 11.17], [-0.475, 3.756, 11.214], [-2.524, 9.716, 11.216], [-4.547, 5.792, 11.24], [-0.664, 6.294, 11.521], [-4.716, 8.371, 11.528], [-6.553, 4.211, 11.66], [-2.561, 2.2, 11.767], [-4.531, 10.777, 12.547], [-2.547, 4.697, 12.562], [-0.557, 8.673, 12.566], [-6.53, 6.792, 12.602], [-2.733, 7.314, 12.778], [1.3, 5.337, 12.761], [-4.631, 3.217, 12.969], [-0.585, 1.254, 13.01], [1.429, 7.738, 13.719], [-2.597, 9.741, 13.722], [-0.573, 3.759, 13.737], [-4.591, 5.746, 13.733], [-2.626, 2.265, 14.264], [-6.646, 4.257, 14.21], [-0.701, 6.32, 14.091], [-4.723, 8.308, 14.093], [-4.578, 10.747, 15.053], [-0.554, 8.753, 15.066], [-6.587, 6.735, 15.079], [-2.568, 4.738, 15.06], [-2.655, 7.284, 15.506], [1.353, 5.279, 15.506], [-4.639, 3.253, 15.586], [-0.619, 1.251, 15.585], [1.437, 7.739, 16.353], [-2.581, 9.742, 16.351], [-0.574, 3.741, 16.356], [-4.59, 5.744, 16.319], [-4.709, 8.304, 16.724], [-0.688, 6.302, 16.731], [-6.671, 4.272, 16.826], [-2.66, 2.265, 16.837], [-2.606, 4.762, 17.57], [-6.647, 6.761, 17.585], [-0.601, 8.753, 17.581], [-4.618, 10.773, 17.572], [1.298, 5.302, 18.027], [-2.697, 7.316, 18.02], [-0.667, 1.253, 18.104], [-4.67, 3.277, 18.12], [-4.596, 5.78, 18.864], [-0.586, 3.739, 18.99], [-2.568, 9.741, 18.949], [1.424, 7.737, 18.974]]}}, {"contact_face": "(101)", "contact_strains_percent": [-4.3, -4.9], "area_angstrom2": 96.6, "formula": "Ge100Ni80Ta32", "electron_barrier_eV": 0.5, "hole_barrier_eV": 0.15, "interface_energy_J_per_m2": 0.49, "k_mesh": [4, 2, 1], "largest_force_eV_per_angstrom": 0.074, "relaxation_settled": true, "thickest_mixed_layer_angstrom": 0.0, "contact_atoms": 112, "contact_atoms_over_3.6_angstrom_from_the_semiconductors": 64, "structure_from_the_learned_potential": {"lattice_angstrom": [[8.027, 0.0, 0.0], [0.0, 12.04, 0.0], [-1.527, -5.231, 36.875]], "species": ["Ni", "Ni", "Ni", "Ni", "Ni", "Ni", "Ni", "Ni", "Ta", "Ta", "Ta", "Ta", "Ta", "Ta", "Ta", "Ta", "Ni", "Ni", "Ni", "Ni", "Ni", "Ni", "Ni", "Ni", "Ni", "Ni", "Ni", "Ni", "Ni", "Ni", "Ni", "Ni", "Ge", "Ge", "Ge", "Ge", "Ge", "Ge", "Ge", "Ge", "Ge", "Ge", "Ge", "Ge", "Ge", "Ge", "Ge", "Ge", "Ge", "Ge", "Ge", "Ge", "Ge", "Ge", "Ge", "Ge", "Ge", "Ge", "Ge", "Ge", "Ge", "Ge", "Ge", "Ge", "Ge", "Ge", "Ge", "Ge", "Ge", "Ge", "Ge", "Ge", "Ge", "Ge", "Ge", "Ge", "Ge", "Ge", "Ge", "Ge", "Ge", "Ge", "Ge", "Ge", "Ge", "Ge", "Ge", "Ge", "Ge", "Ge", "Ge", "Ge", "Ge", "Ge", "Ge", "Ge", "Ge", "Ge", "Ge", "Ge", "Ge", "Ge", "Ge", "Ge", "Ge", "Ge", "Ge", "Ge", "Ge", "Ge", "Ge", "Ge", "Ge", "Ge", "Ge", "Ge", "Ge", "Ge", "Ge", "Ge", "Ge", "Ge", "Ge", "Ge", "Ge", "Ge", "Ge", "Ge", "Ge", "Ge", "Ge", "Ge", "Ni", "Ni", "Ni", "Ni", "Ni", "Ni", "Ni", "Ni", "Ni", "Ni", "Ni", "Ni", "Ni", "Ni", "Ni", "Ni", "Ta", "Ta", "Ta", "Ta", "Ta", "Ta", "Ta", "Ta", "Ni", "Ni", "Ni", "Ni", "Ni", "Ni", "Ni", "Ni", "Ni", "Ni", "Ni", "Ni", "Ni", "Ni", "Ni", "Ni", "Ta", "Ta", "Ta", "Ta", "Ta", "Ta", "Ta", "Ta", "Ni", "Ni", "Ni", "Ni", "Ni", "Ni", "Ni", "Ni", "Ni", "Ni", "Ni", "Ni", "Ni", "Ni", "Ni", "Ni", "Ta", "Ta", "Ta", "Ta", "Ta", "Ta", "Ta", "Ta", "Ni", "Ni", "Ni", "Ni", "Ni", "Ni", "Ni", "Ni"], "cartesian_positions_angstrom": [[2.747, 10.786, -15.541], [6.762, 9.223, -15.542], [2.75, 4.723, -15.532], [6.763, 3.25, -15.532], [2.747, 7.738, -15.52], [6.759, 0.242, -15.517], [2.746, 1.731, -15.51], [6.76, 6.242, -15.509], [5.044, 10.766, -14.52], [1.032, 9.243, -14.516], [1.033, 0.224, -14.498], [5.047, 7.75, -14.498], [5.049, 4.725, -14.488], [1.034, 3.247, -14.489], [1.015, 6.236, -14.497], [5.028, 1.736, -14.495], [3.295, 6.205, -13.533], [7.309, 10.701, -13.528], [7.306, 1.774, -13.526], [3.294, 9.307, -13.52], [3.276, 3.238, -13.445], [3.27, 0.21, -13.445], [7.288, 4.73, -13.438], [7.285, 7.754, -13.445], [5.596, 0.223, -12.4], [1.583, 7.736, -12.389], [5.576, 9.307, -12.312], [1.562, 1.734, -12.3], [5.576, 6.238, -12.299], [1.562, 10.701, -12.308], [1.56, 4.794, -12.297], [5.571, 3.17, -12.285], [7.894, 0.21, -11.783], [3.881, 7.756, -11.775], [3.891, 4.763, -11.674], [7.902, 3.206, -11.662], [7.89, 9.253, -11.644], [3.875, 10.755, -11.638], [3.862, 1.708, -11.618], [7.875, 6.258, -11.61], [2.078, 5.88, -10.097], [6.069, 2.177, -10.069], [6.019, 9.929, -10.009], [1.997, 10.135, -9.998], [1.964, 1.954, -9.939], [5.972, 6.072, -9.935], [6.092, 0.035, -8.69], [2.073, 7.998, -8.676], [1.988, 3.978, -8.51], [6.0, 4.067, -8.489], [6.012, 8.028, -8.463], [2.001, 12.043, -8.462], [4.085, 0.012, -7.163], [0.067, 8.021, -7.158], [8.008, 0.007, -7.103], [3.994, 8.025, -7.099], [8.016, 4.012, -7.087], [3.993, 4.023, -7.086], [4.024, 1.999, -5.689], [4.004, 6.026, -5.668], [4.018, 10.053, -5.697], [-0.008, 2.006, -5.671], [0.012, 6.033, -5.687], [0.002, 10.021, -5.696], [6.02, 10.033, -4.257], [6.02, 2.007, -4.257], [6.02, 6.02, -4.257], [2.007, 10.033, -4.257], [2.007, 2.007, -4.257], [2.007, 6.02, -4.257], [6.02, 12.04, -2.838], [6.02, 4.013, -2.838], [6.02, 8.027, -2.838], [2.007, 12.04, -2.838], [2.007, 4.013, -2.838], [2.007, 8.027, -2.838], [0.0, 8.027, -1.419], [0.0, 0.0, -1.419], [0.0, 4.013, -1.419], [4.013, 8.027, -1.419], [4.013, 0.0, -1.419], [4.013, 4.013, -1.419], [0.0, 10.033, 0.0], [0.0, 2.007, 0.0], [0.0, 6.02, 0.0], [4.013, 10.033, 0.0], [4.013, 2.007, 0.0], [4.013, 6.02, 0.0], [2.007, 6.02, 1.419], [2.007, 10.033, 1.419], [2.007, 2.007, 1.419], [6.02, 6.02, 1.419], [6.02, 10.033, 1.419], [6.02, 2.007, 1.419], [2.007, 8.027, 2.838], [2.007, 12.04, 2.838], [2.007, 4.013, 2.838], [6.02, 8.027, 2.838], [6.02, 12.04, 2.838], [6.02, 4.013, 2.838], [4.013, 4.013, 4.257], [4.013, 8.027, 4.257], [4.013, 0.0, 4.257], [8.027, 4.013, 4.257], [8.027, 8.027, 4.257], [8.027, 0.0, 4.257], [3.991, 6.018, 5.694], [4.032, 10.033, 5.683], [3.993, 2.007, 5.691], [8.063, 6.013, 5.672], [7.958, 10.033, 5.722], [8.063, 2.012, 5.673], [2.009, 10.029, 7.035], [6.044, 5.987, 7.042], [6.043, 2.026, 7.044], [2.003, 2.021, 7.172], [1.998, 5.997, 7.178], [5.954, 10.029, 7.263], [6.064, 4.008, 8.501], [2.014, 8.094, 8.534], [2.017, 11.967, 8.531], [5.995, 7.876, 8.601], [5.988, 0.139, 8.61], [1.879, 4.006, 8.746], [4.159, 4.036, 10.173], [0.126, 8.553, 10.193], [0.13, 11.55, 10.196], [4.13, 7.053, 10.216], [4.128, 1.01, 10.219], [0.108, 2.538, 10.289], [0.114, 5.526, 10.301], [4.132, 10.051, 10.347], [2.427, 2.577, 10.898], [6.451, 0.965, 10.871], [2.441, 8.514, 10.866], [6.453, 7.096, 10.871], [2.423, 5.496, 10.91], [2.44, 11.586, 10.87], [6.454, 4.033, 10.873], [6.43, 10.054, 10.973], [0.731, 10.046, 12.007], [4.737, 5.539, 12.006], [4.737, 2.528, 12.006], [0.718, 1.008, 12.044], [0.717, 7.073, 12.05], [4.72, 8.498, 12.093], [4.719, 11.606, 12.093], [0.702, 4.024, 12.115], [6.994, 11.557, 13.07], [2.982, 4.031, 13.071], [2.969, 7.029, 13.066], [2.968, 1.035, 13.064], [6.979, 5.545, 13.058], [6.991, 8.548, 13.076], [2.967, 10.051, 13.062], [6.976, 2.518, 13.062], [5.266, 4.036, 14.08], [1.255, 11.548, 14.086], [1.254, 8.556, 14.093], [5.267, 10.055, 14.086], [1.251, 5.546, 14.096], [5.265, 7.015, 14.102], [5.264, 1.04, 14.102], [1.25, 2.516, 14.101], [3.534, 5.524, 15.143], [7.551, 7.04, 15.134], [3.542, 8.541, 15.122], [7.55, 10.051, 15.139], [3.538, 11.558, 15.121], [7.551, 1.015, 15.135], [3.536, 2.534, 15.14], [7.551, 4.031, 15.12], [5.829, 5.529, 16.174], [1.816, 7.041, 16.17], [5.827, 8.541, 16.168], [1.819, 10.049, 16.168], [5.827, 11.555, 16.166], [1.816, 1.015, 16.17], [5.83, 2.529, 16.171], [1.81, 4.028, 16.172], [0.092, 5.533, 17.204], [4.107, 7.037, 17.204], [0.093, 8.546, 17.201], [4.109, 10.049, 17.197], [0.095, 11.55, 17.204], [4.107, 1.019, 17.198], [0.093, 2.525, 17.203], [4.104, 4.028, 17.211], [2.377, 5.533, 18.244], [6.392, 7.036, 18.242], [2.382, 8.545, 18.234], [6.394, 10.049, 18.236], [2.382, 11.548, 18.24], [6.396, 1.014, 18.232], [2.378, 2.52, 18.242], [6.391, 4.027, 18.248], [4.668, 5.531, 19.275], [0.656, 7.042, 19.268], [4.677, 8.545, 19.269], [0.659, 10.042, 19.27], [4.673, 11.553, 19.268], [0.664, 1.011, 19.269], [4.67, 2.512, 19.268], [0.655, 4.027, 19.273], [6.955, 5.537, 20.318], [2.952, 7.055, 20.301], [6.964, 8.547, 20.319], [2.952, 10.039, 20.306], [6.965, 11.557, 20.305], [2.951, 1.008, 20.322], [6.967, 2.501, 20.3], [2.943, 4.02, 20.314]]}, "structure_relaxed_in_r2scan": {"lattice_angstrom": [[8.027, 0.0, 0.0], [0.0, 12.04, 0.0], [-1.501, -5.224, 36.821]], "species": ["Ni", "Ni", "Ni", "Ni", "Ni", "Ni", "Ni", "Ni", "Ta", "Ta", "Ta", "Ta", "Ta", "Ta", "Ta", "Ta", "Ni", "Ni", "Ni", "Ni", "Ni", "Ni", "Ni", "Ni", "Ni", "Ni", "Ni", "Ni", "Ni", "Ni", "Ni", "Ni", "Ge", "Ge", "Ge", "Ge", "Ge", "Ge", "Ge", "Ge", "Ge", "Ge", "Ge", "Ge", "Ge", "Ge", "Ge", "Ge", "Ge", "Ge", "Ge", "Ge", "Ge", "Ge", "Ge", "Ge", "Ge", "Ge", "Ge", "Ge", "Ge", "Ge", "Ge", "Ge", "Ge", "Ge", "Ge", "Ge", "Ge", "Ge", "Ge", "Ge", "Ge", "Ge", "Ge", "Ge", "Ge", "Ge", "Ge", "Ge", "Ge", "Ge", "Ge", "Ge", "Ge", "Ge", "Ge", "Ge", "Ge", "Ge", "Ge", "Ge", "Ge", "Ge", "Ge", "Ge", "Ge", "Ge", "Ge", "Ge", "Ge", "Ge", "Ge", "Ge", "Ge", "Ge", "Ge", "Ge", "Ge", "Ge", "Ge", "Ge", "Ge", "Ge", "Ge", "Ge", "Ge", "Ge", "Ge", "Ge", "Ge", "Ge", "Ge", "Ge", "Ge", "Ge", "Ge", "Ge", "Ge", "Ge", "Ge", "Ge", "Ni", "Ni", "Ni", "Ni", "Ni", "Ni", "Ni", "Ni", "Ni", "Ni", "Ni", "Ni", "Ni", "Ni", "Ni", "Ni", "Ta", "Ta", "Ta", "Ta", "Ta", "Ta", "Ta", "Ta", "Ni", "Ni", "Ni", "Ni", "Ni", "Ni", "Ni", "Ni", "Ni", "Ni", "Ni", "Ni", "Ni", "Ni", "Ni", "Ni", "Ta", "Ta", "Ta", "Ta", "Ta", "Ta", "Ta", "Ta", "Ni", "Ni", "Ni", "Ni", "Ni", "Ni", "Ni", "Ni", "Ni", "Ni", "Ni", "Ni", "Ni", "Ni", "Ni", "Ni", "Ta", "Ta", "Ta", "Ta", "Ta", "Ta", "Ta", "Ta", "Ni", "Ni", "Ni", "Ni", "Ni", "Ni", "Ni", "Ni"], "cartesian_positions_angstrom": [[2.76, 10.739, -15.488], [6.774, 9.268, -15.493], [2.762, 4.706, -15.502], [6.774, 3.263, -15.499], [2.761, 7.778, -15.516], [6.774, 0.19, -15.516], [2.763, 1.746, -15.5], [6.777, 6.222, -15.498], [5.048, 10.765, -14.472], [1.037, 9.239, -14.47], [1.066, 0.214, -14.498], [5.079, 7.755, -14.497], [5.059, 4.724, -14.475], [1.044, 3.245, -14.474], [1.048, 6.242, -14.508], [5.06, 1.724, -14.508], [3.34, 6.255, -13.58], [7.331, 10.761, -13.515], [7.352, 1.716, -13.575], [3.314, 9.241, -13.504], [3.304, 3.207, -13.47], [3.312, 0.246, -13.454], [7.317, 4.758, -13.462], [7.326, 7.722, -13.454], [5.623, 0.276, -12.382], [1.609, 7.67, -12.366], [5.618, 9.276, -12.325], [1.581, 1.717, -12.308], [5.592, 6.249, -12.31], [1.603, 10.741, -12.326], [1.615, 4.828, -12.34], [5.628, 3.141, -12.336], [7.906, 0.226, -11.724], [3.898, 7.738, -11.719], [3.926, 4.747, -11.727], [7.942, 3.217, -11.714], [7.938, 9.264, -11.664], [3.92, 10.746, -11.657], [3.881, 1.729, -11.608], [7.886, 6.234, -11.602], [2.064, 5.996, -10.123], [6.06, 2.069, -10.099], [6.009, 9.95, -10.005], [1.991, 10.121, -9.995], [1.955, 1.978, -9.938], [5.963, 6.054, -9.933], [6.048, 0.012, -8.644], [2.023, 8.025, -8.628], [1.973, 4.037, -8.555], [5.98, 4.013, -8.532], [5.988, 8.028, -8.468], [1.978, 12.049, -8.468], [4.049, -0.001, -7.139], [0.027, 8.035, -7.131], [7.987, 0.008, -7.091], [3.971, 8.025, -7.089], [8.002, 4.01, -7.107], [3.979, 4.025, -7.102], [4.017, 2.002, -5.692], [4.001, 6.021, -5.671], [4.012, 10.044, -5.685], [-0.011, 2.012, -5.674], [0.004, 6.028, -5.691], [-0.003, 10.031, -5.682], [6.02, 10.033, -4.257], [6.02, 2.007, -4.257], [6.02, 6.02, -4.257], [2.007, 10.033, -4.257], [2.007, 2.007, -4.257], [2.007, 6.02, -4.257], [6.02, 12.04, -2.838], [6.02, 4.013, -2.838], [6.02, 8.027, -2.838], [2.007, 12.04, -2.838], [2.007, 4.013, -2.838], [2.007, 8.027, -2.838], [0.0, 8.027, -1.419], [0.0, 0.0, -1.419], [0.0, 4.013, -1.419], [4.013, 8.027, -1.419], [4.013, 0.0, -1.419], [4.013, 4.013, -1.419], [0.0, 10.033, 0.0], [0.0, 2.007, 0.0], [0.0, 6.02, 0.0], [4.013, 10.033, 0.0], [4.013, 2.007, 0.0], [4.013, 6.02, 0.0], [2.007, 6.02, 1.419], [2.007, 10.033, 1.419], [2.007, 2.007, 1.419], [6.02, 6.02, 1.419], [6.02, 10.033, 1.419], [6.02, 2.007, 1.419], [2.007, 8.027, 2.838], [2.007, 12.04, 2.838], [2.007, 4.013, 2.838], [6.02, 8.027, 2.838], [6.02, 12.04, 2.838], [6.02, 4.013, 2.838], [4.013, 4.013, 4.257], [4.013, 8.027, 4.257], [4.013, 0.0, 4.257], [8.027, 4.013, 4.257], [8.027, 8.027, 4.257], [8.027, 0.0, 4.257], [4.011, 6.024, 5.691], [4.042, 10.034, 5.676], [4.013, 2.003, 5.69], [8.073, 6.014, 5.674], [7.978, 10.033, 5.708], [8.073, 2.014, 5.674], [2.019, 10.033, 7.044], [6.058, 6.015, 7.066], [6.058, 2.012, 7.067], [2.022, 2.03, 7.173], [2.019, 6.001, 7.174], [5.979, 10.036, 7.234], [6.073, 4.015, 8.503], [2.026, 8.087, 8.544], [2.027, 11.982, 8.539], [6.003, 7.936, 8.619], [6.004, 0.095, 8.623], [1.919, 4.016, 8.727], [4.15, 4.028, 10.174], [0.09, 8.537, 10.214], [0.095, 11.557, 10.209], [4.079, 7.051, 10.267], [4.081, 1.004, 10.269], [0.082, 2.534, 10.308], [0.087, 5.527, 10.305], [4.118, 10.049, 10.307], [2.384, 2.626, 10.925], [6.397, 0.956, 10.909], [2.403, 8.543, 10.894], [6.395, 7.092, 10.911], [2.385, 5.43, 10.925], [2.405, 11.552, 10.893], [6.435, 4.033, 10.889], [6.397, 10.054, 10.982], [0.684, 10.05, 12.035], [4.699, 5.504, 12.035], [4.701, 2.551, 12.035], [0.689, 1.011, 12.059], [0.688, 7.042, 12.065], [4.678, 8.548, 12.125], [4.677, 11.551, 12.129], [0.653, 4.032, 12.17], [6.967, 11.55, 13.073], [2.943, 4.028, 13.096], [2.955, 7.022, 13.05], [2.955, 1.033, 13.05], [6.95, 5.544, 13.069], [6.968, 8.548, 13.071], [2.927, 10.048, 13.083], [6.951, 2.512, 13.066], [5.24, 4.027, 14.084], [1.232, 11.579, 14.075], [1.232, 8.518, 14.076], [5.246, 10.048, 14.097], [1.23, 5.573, 14.094], [5.246, 7.03, 14.075], [5.244, 1.028, 14.079], [1.23, 2.484, 14.089], [3.537, 5.541, 15.131], [7.543, 7.045, 15.133], [3.541, 8.531, 15.112], [7.561, 10.045, 15.117], [3.542, 11.567, 15.111], [7.543, 1.016, 15.137], [3.536, 2.514, 15.129], [7.565, 4.026, 15.095], [5.834, 5.529, 16.164], [1.818, 7.044, 16.169], [5.831, 8.541, 16.165], [1.825, 10.05, 16.159], [5.832, 11.552, 16.165], [1.817, 1.012, 16.171], [5.834, 2.529, 16.164], [1.819, 4.026, 16.16], [0.093, 5.525, 17.164], [4.111, 7.036, 17.174], [0.096, 8.555, 17.168], [4.104, 10.049, 17.169], [0.092, 11.539, 17.177], [4.111, 1.019, 17.167], [0.097, 2.533, 17.168], [4.104, 4.027, 17.17], [2.391, 5.543, 18.231], [6.41, 7.042, 18.24], [2.393, 8.535, 18.242], [6.401, 10.041, 18.238], [2.39, 11.556, 18.244], [6.41, 1.027, 18.235], [2.394, 2.516, 18.241], [6.401, 4.019, 18.241], [4.683, 5.53, 19.238], [0.664, 7.037, 19.247], [4.682, 8.544, 19.246], [0.668, 10.041, 19.24], [4.683, 11.558, 19.238], [0.668, 1.02, 19.245], [4.677, 2.518, 19.247], [0.67, 4.032, 19.238], [6.982, 5.517, 20.284], [2.957, 7.03, 20.286], [6.966, 8.55, 20.306], [2.97, 10.051, 20.273], [6.984, 11.55, 20.269], [2.953, 1.008, 20.308], [6.971, 2.531, 20.287], [2.97, 4.04, 20.279]]}}], "notes_on_the_results": {"notes": ["at hole barriers under 0.02 eV the Fermi level is inside r²SCAN's own valence band, whose holes may hold the barrier up", "in 2 of its 4 cells the two crystals have mixed, so the interface isn't abrupt: the barrier there is that of the mixed layer found, and not of the contact's own crystal and face, and the interface energy includes the heat of that reaction, as far as this thin cell and short search let it go", "the search could add or remove atoms at the chemical potentials given, as if from a reservoir, and the interface energy includes what that gained; had the two crystals been their only source, with pure elements left over, the same cells would give 1.06 J/m², or less if those elements reacted in turn"]}, "run_times": ["structure search with the learned potential PET-MAD, 5 runs (144 to 212 atoms): 562 to 1,211 s each on 16 vCPUs (AMD EPYC, Intel Xeon).", "r²SCAN relaxation in our DFT code, 3 runs (144 to 173 atoms): 186 to 379 s each on 16 vCPUs (AMD EPYC).", "r²SCAN single point in our DFT code (144 atoms): 2,139 s on 16 vCPUs (Intel Xeon).", "r²SCAN single point in our DFT code, 3 runs (154 to 212 atoms): 152 to 434 s each on 60 vCPUs (AMD EPYC).", "r²SCAN relaxation in our DFT code (212 atoms): 528 s on 60 vCPUs (AMD EPYC)."]}